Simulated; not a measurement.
{"title": "First ligand exchange, on α-cristobalite SiO₂(101) with 4.9 single silanols per nm²: MoCl₅ binds at O–H and loses Cl as HCl", "sort": "first ligand exchange", "process": "Steps of this sort occur in a precursor's half-cycle of atomic layer deposition. These molecules and this surface are one of many combinations that were calculated for comparison, and need not be a working process.", "equation": "O–H* + MoCl₅ → O–MoCl₄* + HCl", "notation": "A star marks what is bound to the surface.", "surface": "α-cristobalite SiO₂(101) with 4.9 single silanols per nm²", "molecules": ["MoCl₅, molybdenum pentachloride", "HCl, hydrogen chloride"], "series": [{"series": "on several surfaces: MoCl₅ binds at X–H and loses Cl as HCl", "what_changes": "the surface", "here": "α-cristobalite SiO₂(101) with 4.9 single silanols per nm²"}, {"series": "on α-cristobalite SiO₂(101) with 4.9 single silanols per nm²: MCl₅ binds at O–H and loses Cl as HCl", "what_changes": "the central atom M", "here": "Mo"}, {"series": "on α-cristobalite SiO₂(101) with 4.9 single silanols per nm²: a precursor of Mo binds at O–H and loses Cl as HCl", "what_changes": "the rest of the precursor", "here": "MoCl₅"}], "method": {"slab": "The slab was cut from the bulk crystal, with two sheets of tetrahedra. Its lowest layers are held at the bulk's places, and their cut bonds are capped with H. Its top was annealed with the learned potential PET-MAD-S 1.6, and r²SCAN+rVV10 then chose among several forms. The cell has r²SCAN+rVV10's own lattice constants. For this record DFT relaxed all but the 40 held atoms of the slab's 112 (Si₃₂H₁₆O₆₄), in a periodic cell of 12.86 by 12.86 Å at 99° (1.63 nm²) that is 25 Å high.", "dft": "Plane-wave PAW DFT in our DFT code, with a cutoff of 540 eV (around which the plane waves fade out), the Γ point alone, Gaussian smearing of 0.01 eV and a dipole correction. Each gas is one molecule in a box, at the same cutoff. Structures were converged on r²SCAN+rVV10's own forces, to 0.03 eV/Å unless a doubt says otherwise, by our optimiser, in which a learned potential only chooses the next point. Each energy is then a single point with a search for lower electronic states, magnetic ones included. The values in HSE06-D3(BJ), rev-vdW-DF2 and RPBE are such single points on r²SCAN+rVV10's structures, and not those methods' own minima or saddles. RPBE has no dispersion term, so can put a state that dispersion binds, as it does a large adsorbed molecule, far too high.", "search": "Paths were searched with the potential PET-MAD (PET-MAD-S 1.6, learned from r²SCAN without spin), with D3(BJ) added. From 16 choices of reacting atoms it relaxed 190 poses with the bonds half made, tried to climb from 32 of them to saddles, and drove the bonds from 20 other starts, and found 34 paths, repeats included. The choices were of these sorts: at an OH bonded to one Si, with that group's own hydrogen; at an OH bonded to one Si, with the proton of a neighbour, an OH bonded to one Si; at an OH bonded to one Si, with that group's own hydrogen, from a start that also touches an OH bonded to one Si. A second learned potential made 155 further searches for saddles and relaxed 200 poses of the adsorbed gas. 4 of the lowest paths were then tried in DFT. Each saddle has a negative curvature in DFT, and was followed down on both sides. A lower path, or another reaction altogether, may exist. Any barrier between the gas and the path's start wasn't searched for in DFT.", "clusters": "A value “on a cluster” is the slab's in HSE06-D3(BJ), plus the named method's less HSE06-D3(BJ)'s on H8Cl5MoO2Si2, which is cut from each structure around the reacting atoms, with H on its 6 cut bonds. A gas is its own cluster. Those runs are our DFT code's, all-electron and scalar-relativistic, with the functionals in x2c-TZVPPall with added diffuse functions, and with no counterpoise correction. CCSD(T) is on restricted Hartree–Fock orbitals, with a frozen core and frozen natural orbitals, in x2c-TZVPPall, and MP2 adds the step to x2c-QZVPPall with diffuse functions, without extrapolating. Whatever the cluster leaves out, such as most of a molecule's binding by dispersion, stays the hybrid's. As a test of the cut, the change from r²SCAN+rVV10 to HSE06-D3(BJ) in the barrier differs by 0.02 eV between cluster and slab, or 4% of that value.", "zero_point_terms": "They are harmonic, from the vibrations of 12 atoms at and around the reacting bonds, with all the others held. Each is for r²SCAN+rVV10's own states, and needn't suit a method whose value is between others.", "warnings": "The optimiser's points go through the program's interface for dynamics, which can warn of a trajectory's energy whenever the search jumps to an unrelated structure. A real change of electronic state at a given structure shows against its single point, and is then listed as a doubt."}, "known_errors": ["This sort of step missed our check against measurements. Against 4 measured apparent activation energies, of silanes with silica's OH and of water with Al–CH₃, with zero-point terms added, r²SCAN+rVV10 was off by 0.27 eV on average (31% of their mean size), and too low in 2. On the same structures the error was 0.26 eV (30%) in HSE06-D3(BJ), 0.28 eV (33%) in rev-vdW-DF2, 0.48 eV (56%) in RPBE. Of 5 differences over 0.3 eV between those cases, r²SCAN+rVV10 had the right sign in 3, and was off by 0.45 eV (55%) on average. One reference was measured in supercritical CO₂, and one is our slope through two measured rates. No barrier of a metal precursor, or on a nitride, was checked. As a rough test of energies, one molecule's ligand exchanges in r²SCAN+rVV10 released this share of a whole cycle's measured heat, which includes the film's condensation: 72% for Al₂O₃.", "In 97 random steps of this kind, searched with one potential, a second search with twice the tries found a path more than 0.1 eV lower, or one with no barrier, in 16, where barriers averaged 0.9 eV. Three slower ones hadn't ended, and neither search can find a mechanism that wasn't among its routes.", "On our structures, mostly of non-metals, VASP's single points repeated 133 of r²SCAN+rVV10's barriers to 0.008 eV on average (1% of their mean size), and 159 reaction energies to 0.012 eV (1%). A finer k-mesh moved such values by under 0.01 eV on average (under 1%), and by 0.17 eV at most.", "Energies are electronic ones, extrapolated to no smearing, with no zero-point, thermal or entropy terms and no spin–orbit coupling. They hold for this slab and coverage, and the slab's size wasn't varied for this case."], "reacting_bonds": {"site_and_mechanism": "at an OH bonded to one Si, with the proton of a neighbour, an OH bonded to one Si", "bonds_to_form": ["H109–Cl114", "Mo113–O98"], "bonds_to_break": ["O105–H109"], "pairs_that_the_search_drew_together": ["H102–O105"], "bonds_free_to_break_or_stay": ["Mo113–Cl114", "O98–H102"]}, "outcome": "Two saddles were found on the path.", "values": [{"quantity": "barrier", "definition": "The energy of saddle 1 less that of the path's start. It's the path's largest rise from a minimum to a later saddle.", "eV": {"r²SCAN+rVV10": 0.51, "CCSD(T) on a cluster": 0.55, "HSE06-D3(BJ)": 0.52, "rev-vdW-DF2": 0.51, "RPBE": 0.65, "ωB97M-V on a cluster": 0.52}, "agreement": "The slab's 3 methods with dispersion span 0.01 eV, or 2% of r²SCAN+rVV10's value.", "zero_point_term_to_add_eV": {"r²SCAN+rVV10": -0.03}}, {"quantity": "saddle's energy from the gas", "definition": "The energy of saddle 1 less that of the reactants apart. It's negative where the saddle lies below the gas's level.", "eV": {"r²SCAN+rVV10": -0.44, "CCSD(T) on a cluster": -0.5, "HSE06-D3(BJ)": -0.49, "rev-vdW-DF2": -0.26, "RPBE": 1.03, "ωB97M-V on a cluster": -0.54}, "agreement": "The slab's 3 methods with dispersion agree on the sign, and span 0.23 eV, or 52% of r²SCAN+rVV10's value. RPBE, without dispersion, has the opposite sign to r²SCAN+rVV10.", "zero_point_term_to_add_eV": {"r²SCAN+rVV10": 0.0}}, {"quantity": "reverse barrier, out of an earlier well", "definition": "The energy of saddle 1 less that of intermediate 1. It's the largest such rise on the way back from the path's end. Intermediate 1 comes before the step's own change is complete, and from the path's end back to it the largest rise is only 0.01 eV in r²SCAN+rVV10.", "eV": {"r²SCAN+rVV10": 0.6, "CCSD(T) on a cluster": 0.61, "HSE06-D3(BJ)": 0.66, "rev-vdW-DF2": 0.59, "RPBE": 0.65, "ωB97M-V on a cluster": 0.6}, "agreement": "The slab's 3 methods with dispersion span 0.07 eV, or 12% of r²SCAN+rVV10's value.", "zero_point_term_to_add_eV": {"r²SCAN+rVV10": 0.02}}, {"quantity": "largest rise", "definition": "Each method's own largest rise from one state to a later one, between the reactants and the products, among the states that it calculated. In r²SCAN+rVV10 it's from intermediate 1 to the products apart.", "eV": {"r²SCAN+rVV10": 0.52, "CCSD(T) on a cluster": 0.55, "HSE06-D3(BJ)": 0.52, "rev-vdW-DF2": 0.51, "RPBE": 1.03, "ωB97M-V on a cluster": 0.52}, "agreement": "The slab's 3 methods with dispersion span 0.01 eV, or 2% of r²SCAN+rVV10's value.", "zero_point_term_to_add_eV": {"r²SCAN+rVV10": -0.1}}, {"quantity": "adsorption energy", "definition": "The energy of the path's start less that of the reactants apart. It's negative where the gas binds, before it reacts. Only places near the reacting sites were searched.", "eV": {"r²SCAN+rVV10": -0.96, "CCSD(T) on a cluster": -1.05, "HSE06-D3(BJ)": -1.01, "rev-vdW-DF2": -0.77, "RPBE": 0.38, "ωB97M-V on a cluster": -1.06}, "agreement": "The slab's 3 methods with dispersion agree on the sign, and span 0.24 eV, or 25% of r²SCAN+rVV10's value. RPBE, without dispersion, has the opposite sign to r²SCAN+rVV10.", "zero_point_term_to_add_eV": {"r²SCAN+rVV10": 0.03}}, {"quantity": "reaction energy", "definition": "The energy of the products apart less that of the reactants apart. It's negative where the step releases energy. The surface after was relaxed from this path's end, and may not be in its lowest form.", "eV": {"r²SCAN+rVV10": -0.53, "CCSD(T) on a cluster": -0.83, "HSE06-D3(BJ)": -0.75, "rev-vdW-DF2": -0.44, "RPBE": 0.04, "ωB97M-V on a cluster": -0.84}, "agreement": "The slab's 3 methods with dispersion agree on the sign, and span 0.31 eV, or 58% of r²SCAN+rVV10's value. RPBE, without dispersion, has the opposite sign to r²SCAN+rVV10.", "zero_point_term_to_add_eV": {"r²SCAN+rVV10": -0.12}}, {"quantity": "reaction energy before anything leaves", "definition": "The energy of the path's end less that of the reactants apart.", "eV": {"r²SCAN+rVV10": -1.0, "CCSD(T) on a cluster": -1.11, "HSE06-D3(BJ)": -1.1, "rev-vdW-DF2": -0.84, "RPBE": 0.37, "ωB97M-V on a cluster": -1.11}, "agreement": "The slab's 3 methods with dispersion agree on the sign, and span 0.26 eV, or 26% of r²SCAN+rVV10's value. RPBE, without dispersion, has the opposite sign to r²SCAN+rVV10.", "zero_point_term_to_add_eV": {"r²SCAN+rVV10": -0.05}}, {"quantity": "desorption energy of what leaves", "definition": "The energy of the products apart less that of the path's end. It includes the surface's relaxation afterwards, and no barrier to it was searched for.", "eV": {"r²SCAN+rVV10": 0.48, "CCSD(T) on a cluster": 0.28, "HSE06-D3(BJ)": 0.35, "rev-vdW-DF2": 0.4, "RPBE": -0.33, "ωB97M-V on a cluster": 0.28}, "agreement": "The slab's 3 methods with dispersion agree on the sign, and span 0.13 eV, or 27% of r²SCAN+rVV10's value. RPBE, without dispersion, has the opposite sign to r²SCAN+rVV10.", "zero_point_term_to_add_eV": {"r²SCAN+rVV10": -0.07}}], "rate_constants": {"about": "log₁₀ of rates in s⁻¹ over one saddle at one site, by harmonic transition-state theory. Each takes its method's energies, and r²SCAN+rVV10's quantum vibrations of the atoms that the zero-point terms cover, with those under 50 cm⁻¹ raised to that. The spread is that of the methods with dispersion. It isn't the whole error, since tunnelling, other paths, anharmonic motion and the other atoms' entropy are left out. None is given where a barrier is too low for the theory, or from a molecule that the method binds by under 3kT. They haven't been checked against measurements, and aren't rates of growth or etching.", "tables": [{"of": "From the gas over saddle 1. It's for a free site and an ideal gas at 1 Torr, and holds while adsorbed molecules mostly desorb again. None is given where they would mostly fill the site.", "rates": [{"celsius": 100, "log10_per_second": {"r²SCAN+rVV10": 4.4, "CCSD(T) on a cluster": null, "HSE06-D3(BJ)": null, "rev-vdW-DF2": 1.9, "RPBE": -15.6, "ωB97M-V on a cluster": null}}, {"celsius": 200, "log10_per_second": {"r²SCAN+rVV10": 3.2, "CCSD(T) on a cluster": 3.8, "HSE06-D3(BJ)": 3.7, "rev-vdW-DF2": 1.3, "RPBE": -12.5, "ωB97M-V on a cluster": 4.2}, "spread_in_decades": 2.9}, {"celsius": 300, "log10_per_second": {"r²SCAN+rVV10": 2.5, "CCSD(T) on a cluster": 2.9, "HSE06-D3(BJ)": 2.9, "rev-vdW-DF2": 0.9, "RPBE": -10.5, "ωB97M-V on a cluster": 3.3}, "spread_in_decades": 2.4}, {"celsius": 400, "log10_per_second": {"r²SCAN+rVV10": 2.0, "CCSD(T) on a cluster": 2.4, "HSE06-D3(BJ)": 2.3, "rev-vdW-DF2": 0.6, "RPBE": -9.1, "ωB97M-V on a cluster": 2.6}, "spread_in_decades": 2.0}]}, {"of": "From the path's start over saddle 1. The molecule can desorb instead, so this doesn't rank gases by how readily they react.", "rates": [{"celsius": 100, "log10_per_second": {"r²SCAN+rVV10": 5.4, "CCSD(T) on a cluster": 4.9, "HSE06-D3(BJ)": 5.3, "rev-vdW-DF2": 5.4, "RPBE": null, "ωB97M-V on a cluster": 5.3}, "spread_in_decades": 0.5}, {"celsius": 200, "log10_per_second": {"r²SCAN+rVV10": 6.7, "CCSD(T) on a cluster": 6.4, "HSE06-D3(BJ)": 6.7, "rev-vdW-DF2": 6.8, "RPBE": null, "ωB97M-V on a cluster": 6.7}, "spread_in_decades": 0.4}, {"celsius": 300, "log10_per_second": {"r²SCAN+rVV10": 7.6, "CCSD(T) on a cluster": 7.3, "HSE06-D3(BJ)": 7.6, "rev-vdW-DF2": 7.7, "RPBE": null, "ωB97M-V on a cluster": 7.6}, "spread_in_decades": 0.4}, {"celsius": 400, "log10_per_second": {"r²SCAN+rVV10": 8.2, "CCSD(T) on a cluster": 8.0, "HSE06-D3(BJ)": 8.2, "rev-vdW-DF2": 8.3, "RPBE": null, "ωB97M-V on a cluster": 8.2}, "spread_in_decades": 0.3}]}, {"of": "Backwards from intermediate 1 over saddle 1.", "rates": [{"celsius": 100, "log10_per_second": {"r²SCAN+rVV10": 4.3, "CCSD(T) on a cluster": 4.2, "HSE06-D3(BJ)": 3.5, "rev-vdW-DF2": 4.4, "RPBE": null, "ωB97M-V on a cluster": 4.4}, "spread_in_decades": 0.9}, {"celsius": 200, "log10_per_second": {"r²SCAN+rVV10": 6.1, "CCSD(T) on a cluster": 6.1, "HSE06-D3(BJ)": 5.5, "rev-vdW-DF2": 6.2, "RPBE": null, "ωB97M-V on a cluster": 6.2}, "spread_in_decades": 0.7}, {"celsius": 300, "log10_per_second": {"r²SCAN+rVV10": 7.3, "CCSD(T) on a cluster": 7.3, "HSE06-D3(BJ)": 6.8, "rev-vdW-DF2": 7.4, "RPBE": null, "ωB97M-V on a cluster": 7.4}, "spread_in_decades": 0.6}, {"celsius": 400, "log10_per_second": {"r²SCAN+rVV10": 8.2, "CCSD(T) on a cluster": 8.1, "HSE06-D3(BJ)": 7.7, "rev-vdW-DF2": 8.3, "RPBE": null, "ωB97M-V on a cluster": 8.2}, "spread_in_decades": 0.6}]}]}, "notes": ["A separate search over sites and conformers found no product of this equation alone that lies more than 0.05 eV below this path's."], "states": {"about": "All of these are r²SCAN+rVV10's, unless a key names another method. An atom's number is its place in the cell, and a bonded neighbour is any atom within about 1.3 times the sum of the covalent radii, which at a saddle can be a mere contact. Energies count from the surface before the step, with any arriving gas far away. An imaginary wavenumber is from DFT's curvature along a direction that the optimiser's model gave, so its size is a lower limit. Stiff vibrations are the harmonic ones above 1300 cm⁻¹, of the atoms around the reacting bonds alone. Atoms' moments are Hirshfeld's. A slab's gap and edges are those of the whole thin slab at its k-points, surface states and underside included, so they aren't the material's own. Where a molecule has no bound empty level, its LUMO is a state of its box. The dipole is the whole cell's, and is positive where its positive end is on top.", "in_order": [{"state": "the surface before the step", "is": "a minimum", "lengths_Å": {"O105–H109": 0.96, "H102–O105": 2.3, "O98–H102": 0.97}, "stiff_vibrations_per_cm": [3731, 3804], "bonded_neighbours_Å": {"O98": "H102 0.97, Si74 1.63", "H102": "O98 0.97", "O105": "H109 0.96, Si81 1.63", "H109": "O105 0.96"}, "bader_charges_e": {"O98": -1.46, "H102": 0.62, "O105": -1.45, "H109": 0.62}, "gap_eV": {"r²SCAN+rVV10": 6.72, "HSE06-D3(BJ)": 7.77}, "band_edges_from_the_vacuum_eV": {"r²SCAN+rVV10": {"highest_filled": -8.31, "lowest_empty": -1.59}, "HSE06-D3(BJ)": {"highest_filled": -9.17, "lowest_empty": -1.4}}, "dipole_e_Å": -0.08}, {"state": "the arriving gas", "is": "a molecule of MoCl₅", "lengths_Å": {"Mo113–Cl114": 2.24}, "bonded_neighbours_Å": {"Mo113": "Cl118 2.22, Cl117 2.23, Cl114 2.24, Cl116 2.31, Cl115 2.31", "Cl114": "Mo113 2.24"}, "bader_charges_e": {"Mo113": 2.08, "Cl114": -0.39}, "moments_muB": {"molecule": 1.0, "Mo113": 0.79}, "homo_lumo_gap_eV": {"r²SCAN+rVV10": 0.49, "HSE06-D3(BJ)": 1.65}}, {"state": "the path's start", "is": "a minimum", "energy_eV": -0.96, "lengths_Å": {"H109–Cl114": 3.03, "Mo113–O98": 2.29, "O105–H109": 0.96, "H102–O105": 1.97, "Mo113–Cl114": 2.31, "O98–H102": 0.98}, "stiff_vibrations_per_cm": [3398, 3803], "bonded_neighbours_Å": {"O98": "H102 0.98, Si74 1.67, Mo113 2.29", "H102": "O98 0.98", "O105": "H109 0.96, Si81 1.63", "H109": "O105 0.96", "Mo113": "Cl117 2.21, Cl116 2.29, Cl114 2.31, Cl118 2.31, Cl115 2.33, O98 2.29", "Cl114": "Mo113 2.31"}, "bader_charges_e": {"O98": -1.45, "H102": 0.65, "O105": -1.45, "H109": 0.63, "Mo113": 2.16, "Cl114": -0.46, "sum over the atoms from the gas": -0.05}, "moments_muB": {"cell": 1.0, "Mo113": 0.8}, "gap_eV": {"r²SCAN+rVV10": 0.53, "HSE06-D3(BJ)": 1.69}, "dipole_e_Å": -0.19}, {"state": "saddle 1", "is": "a saddle", "energy_eV": -0.44, "lengths_Å": {"H109–Cl114": 2.41, "Mo113–O98": 2.0, "O105–H109": 0.98, "H102–O105": 1.02, "Mo113–Cl114": 2.38, "O98–H102": 1.69}, "angles_deg": {"O105–H109–Cl114": 118, "Mo113–Cl114–H109": 103, "Cl114–Mo113–O98": 86, "H102–O98–Mo113": 101}, "imaginary_wavenumber_per_cm": 82, "stiff_vibrations_per_cm": [1633, 2687, 3519], "bonded_neighbours_Å": {"O98": "Si74 1.64, Mo113 2.00", "H102": "O105 1.02", "O105": "H109 0.98, H102 1.02, Si81 1.74", "H109": "O105 0.98", "Mo113": "O98 2.00, Cl117 2.25, Cl116 2.31, Cl118 2.33, Cl114 2.38, Cl115 2.39", "Cl114": "Mo113 2.38"}, "bader_charges_e": {"O98": -1.43, "H102": 0.68, "O105": -1.39, "H109": 0.68, "Mo113": 2.25, "Cl114": -0.54}, "moments_muB": {"cell": 1.0, "Mo113": 0.8}, "gap_eV": {"r²SCAN+rVV10": 0.58, "HSE06-D3(BJ)": 1.77}, "dipole_e_Å": -0.52}, {"state": "intermediate 1", "is": "a minimum", "energy_eV": -1.05, "lengths_Å": {"H109–Cl114": 1.96, "Mo113–O98": 1.86, "O105–H109": 1.02, "H102–O105": 1.04, "Mo113–Cl114": 2.43, "O98–H102": 3.23}, "stiff_vibrations_per_cm": [1590, 2360, 2785], "bonded_neighbours_Å": {"O98": "Si74 1.64, Mo113 1.86", "H102": "O105 1.04", "O105": "H109 1.02, H102 1.04, Si81 1.71", "H109": "O105 1.02", "Mo113": "O98 1.86, Cl117 2.27, Cl116 2.29, Cl118 2.32, Cl114 2.43, Cl115 2.53", "Cl114": "Mo113 2.43"}, "bader_charges_e": {"O98": -1.32, "H102": 0.63, "O105": -1.39, "H109": 0.65, "Mo113": 2.27, "Cl114": -0.55}, "moments_muB": {"cell": 1.0, "Mo113": 0.8}, "gap_eV": {"r²SCAN+rVV10": 0.86, "HSE06-D3(BJ)": 2.08}, "dipole_e_Å": -0.49}, {"state": "saddle 2", "is": "a saddle", "energy_eV": -0.99, "lengths_Å": {"H109–Cl114": 1.5, "Mo113–O98": 1.85, "O105–H109": 1.29, "H102–O105": 0.99, "Mo113–Cl114": 2.57, "O98–H102": 3.39}, "angles_deg": {"O105–H109–Cl114": 167, "Mo113–Cl114–H109": 100, "Cl114–Mo113–O98": 81, "H102–O98–Mo113": 79}, "imaginary_wavenumber_per_cm": 193, "stiff_vibrations_per_cm": [1405, 3309], "bonded_neighbours_Å": {"O98": "Si74 1.65, Mo113 1.85", "H102": "O105 0.99", "O105": "H102 0.99, Si81 1.67", "H109": "Cl114 1.50", "Mo113": "O98 1.85, Cl117 2.27, Cl118 2.27, Cl116 2.30, Cl115 2.46, Cl114 2.57", "Cl114": "H109 1.50, Mo113 2.57"}, "bader_charges_e": {"O98": -1.3, "H102": 0.63, "O105": -1.4, "H109": 0.53, "Mo113": 2.26, "Cl114": -0.49}, "moments_muB": {"cell": 1.0, "Mo113": 0.8}, "gap_eV": {"r²SCAN+rVV10": 0.92, "HSE06-D3(BJ)": 2.14}, "dipole_e_Å": -0.41}, {"state": "the path's end", "is": "a minimum", "energy_eV": -1.0, "lengths_Å": {"H109–Cl114": 1.36, "Mo113–O98": 1.84, "O105–H109": 1.58, "H102–O105": 0.98, "Mo113–Cl114": 2.64, "O98–H102": 3.43}, "stiff_vibrations_per_cm": [1932, 3543], "bonded_neighbours_Å": {"O98": "Si74 1.65, Mo113 1.84", "H102": "O105 0.98", "O105": "H102 0.98, Si81 1.65", "H109": "Cl114 1.36", "Mo113": "O98 1.84, Cl118 2.26, Cl117 2.27, Cl116 2.31, Cl115 2.43, Cl114 2.64", "Cl114": "H109 1.36, Mo113 2.64"}, "bader_charges_e": {"O98": -1.29, "H102": 0.62, "O105": -1.42, "H109": 0.46, "Mo113": 2.25, "Cl114": -0.39}, "moments_muB": {"cell": 1.0, "Mo113": 0.79}, "gap_eV": {"r²SCAN+rVV10": 0.94, "HSE06-D3(BJ)": 2.14}, "dipole_e_Å": -0.31}, {"state": "the surface after the step", "is": "a minimum", "lengths_Å": {"Mo113–O98": 1.79, "H102–O105": 0.97, "O98–H102": 3.41}, "stiff_vibrations_per_cm": [3702], "bonded_neighbours_Å": {"O98": "Si74 1.68, Mo113 1.79", "H102": "O105 0.97", "O105": "H102 0.97, Si81 1.62", "Mo113": "O98 1.79, Cl117 2.25, Cl118 2.25, Cl116 2.29, Cl115 2.39"}, "bader_charges_e": {"O98": -1.24, "H102": 0.62, "O105": -1.46, "Mo113": 2.23}, "moments_muB": {"cell": 1.0, "Mo113": 0.78}, "gap_eV": {"r²SCAN+rVV10": 0.89, "HSE06-D3(BJ)": 2.12}, "band_edges_from_the_vacuum_eV": {"r²SCAN+rVV10": {"highest_filled": -6.77, "lowest_empty": -5.88}, "HSE06-D3(BJ)": {"highest_filled": -7.68, "lowest_empty": -5.56}}, "dipole_e_Å": -0.21}, {"state": "the leaving gas", "is": "a molecule of HCl", "lengths_Å": {"H109–Cl114": 1.28}, "stiff_vibrations_per_cm": [2968], "bonded_neighbours_Å": {"H109": "Cl114 1.28", "Cl114": "H109 1.28"}, "bader_charges_e": {"H109": 0.29, "Cl114": -0.29}, "homo_lumo_gap_eV": {"r²SCAN+rVV10": 7.77, "HSE06-D3(BJ)": 8.29}}]}, "structures": {"about": "Positions in Å of the reacting groups and the atoms that hold them, with the vacuum along +z. The slab is periodic in its plane, so two bonded atoms may be printed a cell apart. The minima and saddles are r²SCAN+rVV10's.", "the path's start": "Si74 1.24 10.62 12.39; Si81 5.01 12.32 12.72; O98 1.62 11.16 13.93; H102 2.58 11.35 14.04; O105 4.54 11.59 14.10; H109 4.94 10.76 14.38; Mo113 0.91 10.78 16.07; Cl114 2.83 9.51 16.16; Cl115 2.13 12.75 16.33; Cl116 -0.15 8.97 15.15; Cl117 0.36 10.56 18.20; Cl118 -0.93 12.03 15.41", "saddle 1": "Si74 1.30 10.63 12.43; Si81 5.03 12.34 12.60; O98 1.77 11.19 13.90; H102 3.41 11.56 14.08; O105 4.43 11.61 14.06; H109 4.74 10.79 14.50; Mo113 1.22 10.92 15.80; Cl114 3.24 9.70 16.04; Cl115 2.41 12.96 16.15; Cl116 0.13 8.98 15.20; Cl117 0.82 10.73 18.00; Cl118 -0.74 12.10 15.40", "saddle 2": "Si74 1.21 10.59 12.31; Si81 5.08 12.31 12.74; O98 1.32 11.23 13.83; H102 4.35 12.31 14.88; O105 4.81 11.68 14.27; H109 4.15 10.63 14.63; Mo113 1.15 11.02 15.66; Cl114 3.28 9.62 15.30; Cl115 2.64 12.96 15.94; Cl116 -0.15 9.14 15.33; Cl117 1.52 10.51 17.83; Cl118 -0.67 12.34 15.98", "the path's end": "Si74 1.21 10.58 12.32; Si81 5.08 12.30 12.76; O98 1.29 11.19 13.85; H102 4.40 12.22 14.89; O105 4.82 11.62 14.24; H109 3.99 10.37 14.71; Mo113 1.04 11.01 15.67; Cl114 3.18 9.50 15.38; Cl115 2.55 12.88 16.00; Cl116 -0.27 9.14 15.31; Cl117 1.36 10.44 17.84; Cl118 -0.76 12.35 15.96"}, "run_times": ["search for the step's paths with the learned potential PET-MAD and D3(BJ) (118 atoms): 3,290 s on 16 vCPUs (AMD EPYC).", "first guesses at the step's saddles with the learned potential PET-MAD and D3(BJ) (118 atoms): 398 s on 16 vCPUs (AMD EPYC).", "searches for saddles and their ends with a learned potential, and not DFT, 3 runs (118 atoms): 25 to 244 s each on one shared H100.", "turning groups about their bonds, with no energies: 2 s on 4 vCPUs (Intel Xeon).", "relaxations with a learned potential, and not DFT, 2 runs (116 to 118 atoms): 32 to 39 s each on one shared H100.", "checks of the proposed structures with the learned potential PET-MAD and D3(BJ), 2 runs (118 atoms): 42 to 405 s each on 8 vCPUs (AMD EPYC).", "r²SCAN+rVV10 relaxation in our DFT code, with the learned potential PET-MAD choosing the steps, 10 runs (112 to 118 atoms): 32 to 266 s each on 16 vCPUs (AMD EPYC).", "r²SCAN+rVV10 single point in our DFT code, with a search for lower electronic states, 15 runs (112 to 118 atoms): 43 to 214 s each on 16 vCPUs (AMD EPYC, Intel Xeon).", "r²SCAN+rVV10 relaxation of a molecule in our DFT code, with the learned potential PET-MAD choosing the steps, 2 runs (2 to 6 atoms): 20 to 64 s each on 8 vCPUs (AMD EPYC).", "r²SCAN+rVV10 single point of a molecule in our DFT code, with a search for lower electronic states, 2 runs (2 to 6 atoms): 23 to 55 s each on 8 vCPUs (AMD EPYC).", "r²SCAN+rVV10 search for saddles and their ends in our DFT code, with the learned potential PET-MAD choosing the steps, 3 runs (118 atoms): 1,553 to 3,358 s each on 16 vCPUs (AMD EPYC, Intel Xeon).", "search for the lowest product with the learned potential PET-MAD and D3(BJ) (118 atoms): 513 s on 16 vCPUs (AMD EPYC).", "rev-vdW-DF2 single point of a molecule in our DFT code, with a search for lower electronic states, 2 runs (2 to 6 atoms): 14 to 36 s each on 8 vCPUs (AMD EPYC).", "RPBE single point of a molecule in our DFT code, with a search for lower electronic states, 2 runs (2 to 6 atoms): 10 to 20 s each on 8 vCPUs (AMD EPYC).", "HSE06-D3(BJ) single point of a molecule in our DFT code, with a search for lower electronic states (6 atoms): 11 s on one H200.", "HSE06-D3(BJ) single point of a molecule in our DFT code, with a search for lower electronic states (2 atoms): 13 s on 8 vCPUs (AMD EPYC).", "rev-vdW-DF2 single point in our DFT code, with a search for lower electronic states (112 atoms): 30 s on 16 vCPUs (AMD EPYC).", "RPBE single point in our DFT code, with a search for lower electronic states (112 atoms): 18 s on 16 vCPUs (AMD EPYC).", "HSE06-D3(BJ) single point in our DFT code, with a search for lower electronic states (112 atoms): 16 s on one H200.", "rev-vdW-DF2 single points on 6 structures in our DFT code, with a search for lower electronic states (118 atoms): 610 s on 16 vCPUs (AMD EPYC).", "RPBE single points on 6 structures in our DFT code, with a search for lower electronic states (118 atoms): 441 s on 16 vCPUs (AMD EPYC).", "HSE06-D3(BJ) single points on 6 structures in our DFT code, with a search for lower electronic states (118 atoms): 109 s on one H200.", "r²SCAN+rVV10 force constants by finite differences in our DFT code, 7 runs (112 to 118 atoms): 316 to 1,838 s each on 16 vCPUs (AMD EPYC).", "r²SCAN+rVV10 force constants by finite differences in our DFT code, 2 runs (2 to 6 atoms): 42 to 419 s each on 8 vCPUs (AMD EPYC).", "single points of a molecule or a capped cluster in HSE06-D3(BJ), ωB97M-V, r²SCAN+rVV10, in a triple-zeta basis, in our DFT code, 9 runs (2 to 18 atoms): 6 to 179 s each on 8 vCPUs (AMD EPYC).", "CCSD(T) of a molecule or a capped cluster in a triple-zeta basis, with MP2 in a quadruple-zeta one, in our DFT code, 2 runs (2 to 12 atoms): 6 to 44 s each on 8 vCPUs (AMD EPYC).", "CCSD(T) of a molecule or a capped cluster in a triple-zeta basis, with MP2 in a quadruple-zeta one, in our DFT code (6 atoms): 534 s on 16 vCPUs (Intel Xeon).", "CCSD(T) of a molecule or a capped cluster in a triple-zeta basis, with MP2 in a quadruple-zeta one, in our DFT code, 6 runs (16 to 18 atoms): 809 to 3,617 s each on 32 vCPUs (AMD EPYC)."]}